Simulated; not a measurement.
{"formula": "Rb3K3PbI8", "space_group": "R-3m", "property": "Bader charges", "method": {"name": "r²SCAN+rVV10, with Bader's analysis of the density", "program": "our DFT code", "known_error": "In our tests on over 100 crystals, our DFT code's and VASP's mean charges of an element differed by 0.01 e in the median, and by about 0.3 e at most, in perchlorates, where our DFT code's match a calculation with all the electrons."}, "notes": ["Sites are numbered by element in the order of the structure's list, and are given only where an element's atoms differ by 0.05 e or more.", "A Bader charge is not an oxidation state: in a salt it's usually smaller, and in an alloy it also counts how the atoms share the space.", "Our own script averages the atoms' charges, and gives any maximum of the density on a bond between two like atoms of a non-metal or metalloid to those atoms.", "The values leave out spin–orbit coupling.", "The remaining notes are on the crystal's structure and ground state.", "Without spin–orbit coupling, the gap in r²SCAN+rVV10 of a halide of Tl or Pb is typically about 10% too narrow.", "With spin–orbit coupling a gap in r²SCAN+rVV10 is usually too narrow, so it needn't be nearer the real one than the gap without."], "values": {"mean_charges_e": {"Rb": 0.82, "K": 0.83, "Pb": 1.02, "I": -0.75}, "charges_of_unlike_sites_e": {"I1": -0.82, "I2": -0.72}, "mean_basin_volumes_Å3": {"Rb": 30.3, "K": 23.1, "Pb": 27.4, "I": 59.7}}, "structure": {"cell": {"a": 9.956, "c": 25.105}, "sites": [["Rb", "9d", 0.5, 0, 0.5], ["K", "9e", 0.5, 0, 0], ["Pb", "3a", 0, 0, 0], ["I", "6c", 0, 0, 0.2541], ["I", "18h", 0.1555, 0.8445, 0.0739]], "relaxed_in": "r²SCAN+rVV10", "starting_structure": "a calculated one from the Alexandria database"}, "ground_state": {"method": "r²SCAN+rVV10", "program": "our DFT code", "energy_above_hull_meV_per_atom": 17, "magnetic_order": "none"}, "notes_on_the_results": {"notes": ["The basins leave out 7% of the cell, where the density is under 0.001 electrons per bohr³."]}, "run_times": {"this_property": ["Our DFT code, r²SCAN+rVV10 single point with Bader charges (15 atoms, 4×4×4 k-mesh): 89 s on 4 vCPUs (Intel Xeon)."]}}